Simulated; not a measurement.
{"step": "PtO(CH2CHCH2)* → Pt(CH2CHCH2)* + O*", "face": "Pt(111)", "about": "Part of a network of reactions for the thermal atomic layer deposition of Pt on itself. The slab was cut from the crystal at rev-vdW-DF2's lattice (a = 3.954 Å), and is 6.8 Å thick, with its lowest 50% of atoms held. In rev-vdW-DF2's tests of this slab with Cl, CO and an adatom, a finer k-mesh than the energies' moved an energy of adsorption by up to 0.02 eV (1.5%), a wider cell (where the site was the same) by 0.03 eV (1.7%), and more held layers by 0.04 eV (2.7%), where the percentages are of those energies' mean size.", "method": "Plane-wave PAW DFT in our DFT code. rev-vdW-DF2 made the structures and vibrations, from starts that learned potentials proposed, and r²SCAN+rVV10, optB88-vdW and RPBE are single points on those structures. optB88-vdW is close kin to rev-vdW-DF2, so their agreement shows little, and RPBE has no dispersion, so it binds large fragments too weakly. A star marks what is adsorbed. Each fragment is alone in its cell on a clean face, where a film that grows is crowded and rough. Energies are electronic, with no zero-point energy unless they say so. The slab is Pt76, with its lowest 38 atoms held, in a cell of 1.29 nm² by 25 Å, with a dipole correction. Its k-mesh is 2×2 shifted for structures and 3×3 shifted for energies, which are extrapolated from a Gaussian smearing of 0.2 eV. Each energy had a search for lower electronic states. rev-vdW-DF2's also tested for a magnet, and the other methods have spin only where it found one. Wavenumbers are with the slab held still, so by the reduced mass the stretch of a bond to one of its atoms is too low, by up to about half where that atom is much the lighter. Reactants and products are each at their lowest found, and apart, from runs that aren't among those timed here. Atoms count as bonded within 1.22 times the sum of their covalent radii plus 0.1 Å, and hollows of different stacking aren't told apart.", "search": "The learned potential PET-MAD began 18 scans and 40 guesses with the bonds half made, and refined the lowest, which it also tried at 24 other places. Another learned potential climbed from 32 copies of the lowest tops. DFT tried 2 of the lowest paths, and a lower one may exist. Moves between sites and conformers are taken to be faster than the step. One calculator jumped between all these structures, which is the likely cause of any warning on its trajectory's energy.", "known_errors": ["Against 15 barriers of small molecules on Ru, Rh, Ir and NiAl, derived from measurements (three are those of functionals that match molecular beams, one of them RPBE), the mean absolute error was 0.41 eV (46% of the mean size) in rev-vdW-DF2, 0.50 (55%) in r²SCAN+rVV10, 0.35 (39%) in optB88-vdW and 0.16 (18%) in RPBE. On average rev-vdW-DF2 put the 7 from the gas 0.56 eV (77%) too low, the 5 splittings on the surface 0.29 eV (31%) too low and the 3 recombinations 0.28 eV (22%) too high. In rev-vdW-DF2, 29 differences between them of over 0.2 eV (0.87 on average) were 58% off, and 86% had the right sign. So rev-vdW-DF2 missed our pass mark (0.2 eV and 25%, with differences under 50% off and 85% right in sign). RPBE met it. Trends between faces are barely tested. No measured case had a halogen, a precursor or a large ligand, or was on Mo or a silicide.", "In all 26 whole reactions that were checked against tabulated enthalpies (of metal halides, carbonyls and RuO₄), all four methods put the way from the gaseous precursor to the film too far uphill, by a mean 1.6 to 1.9 eV a molecule (47% to 57% of the mean size). Their spread doesn't show this error, and how it's shared among the steps is unknown.", "A random 162 steps were searched again on PET-MAD alone, about three times as hard and from another seed. In rev-vdW-DF2 its top was over 0.1 eV lower (about 14% of a typical barrier) in 24, and that much higher in 11. Only 10 of the lower ones were converged saddles that lead to the products, and those were at most 0.5 eV lower.", "As a test of the program alone, VASP made r²SCAN+rVV10 single points on the same structures for 1099 steps of smaller fragments without spin. Its barriers differed from our DFT code's by a mean 0.004 eV (0.6% of their mean size), and by at most 0.03."], "outcome": "The top is a saddle that was converged on DFT's forces, with a negative curvature along its mode. DFT relaxations from its two sides gave the structures before and after it. Those could stop at 0.05 eV/Å, so either may be a shelf and no true minimum.", "top_above_the_reactants_eV": {"rev-vdW-DF2": 0.02, "r²SCAN+rVV10": 0.02, "optB88-vdW": 0.02, "RPBE": 0.02, "range": "0.00 eV, of values near zero (0.00 eV without RPBE)"}, "reaction_energy_eV": {"rev-vdW-DF2": -0.51, "r²SCAN+rVV10": -0.6, "optB88-vdW": -0.51, "RPBE": -0.5, "range": "0.10 eV, 19% of their mean size (0.09 eV without RPBE)", "signs": "agree"}, "rates": {"about": "By transition-state theory, at kT/h over the highest in free energy of the top and the two sides, with no tunnelling, diffusion or count of equivalent paths. Where two fragments meet, a constant is per site, and is to be multiplied by both coverages. The adsorbate's atoms vibrate harmonically on a rigid slab, with imaginary modes and those under 50 cm⁻¹ raised to that, which understates the entropy of what is loosely bound.", "°C": [200, 300, 400], "forward": {"rev-vdW-DF2_zero_point_change_to_the_top_eV": -0.01, "rev-vdW-DF2_prefactor_over_the_top_at_300_°C_per_s": "3.8e+12", "log10_rate_constant_per_s": {"rev-vdW-DF2": [12.4, 12.5, 12.5], "r²SCAN+rVV10": [12.5, 12.5, 12.5], "optB88-vdW": [12.4, 12.5, 12.5], "RPBE": [12.4, 12.5, 12.5], "range": [0.1, 0.0, 0.0], "range_without_RPBE": [0.1, 0.0, 0.0]}}, "backward": {"rev-vdW-DF2_zero_point_change_to_the_top_eV": -0.02, "rev-vdW-DF2_prefactor_over_the_top_at_300_°C_per_s": "6.3e+12", "log10_rate_constant_per_s": {"rev-vdW-DF2": [7.3, 8.3, 9.0], "r²SCAN+rVV10": [6.4, 7.5, 8.3], "optB88-vdW": [7.3, 8.3, 9.0], "RPBE": [7.4, 8.4, 9.1], "range": [1.0, 0.9, 0.8], "range_without_RPBE": [0.9, 0.8, 0.7]}}}, "in_rev-vdW-DF2": {"apart": {"PtO(CH2CHCH2)*": "Pt to 3 Pt; C to 1 Pt; O to 2 Pt", "Pt(CH2CHCH2)*": "Pt to 3 Pt; C to 1 Pt", "O*": "O to 3 Pt"}, "along_the_path": {"before": {"eV_against_the_top_on_the_structures_mesh": -0.02, "parting_Pt1–O10_Å": 2.18, "bonded": "Pt to 3 Pt; C to 1 Pt; O to 2 Pt"}, "top": {"eV_against_the_top_on_the_structures_mesh": 0.0, "parting_Pt1–O10_Å": 2.39, "bonded": "Pt to 3 Pt; C to 1 Pt; O to 2 Pt"}, "after": {"eV_against_the_top_on_the_structures_mesh": -0.37, "parting_Pt1–O10_Å": 3.19, "bonded": "Pt to 3 Pt; C to 1 Pt; O to 3 Pt"}}, "at_the_top": {"bonds_to_the_slab_Å": {"Pt1–Pt(s)": [2.59, 2.63, 2.67], "C2–Pt(s)": [2.1], "O10–Pt(s)": [2.04, 2.05]}, "own_bonds_Å": {"Pt1–C5": 2.14, "C2–C5": 1.49, "Pt1–C7": 2.1, "C5–C7": 1.43}, "bader_charge_e": -0.44, "bader_charges_e": {"Pt1": 0.23, "C2": -0.04, "C5": -0.04, "C7": -0.09, "O10": -0.72}, "work_function_eV": {"clean": 5.95, "with_it": 5.21}, "d_band_centre_of_the_bonded_atoms_when_clean_eV": -2.18, "largest_move_of_a_slab_atom_Å": 0.22, "wavenumbers_cm-1": "130i 67 84 97 121 130 229 333 341 420 438 463 553 717 742 874 933 953 1000 1064 1162 1182 1346 1402 1440 2942 3003 3007 3028 3091", "structure_Å": "Pt1 0.00 0.00 1.97; C2 1.84 -2.48 2.31; H3 1.86 -3.54 2.63; H4 2.81 -2.01 2.52; C5 0.72 -1.75 2.96; H6 -0.17 -2.36 3.16; C7 0.92 -0.59 3.76; H8 1.93 -0.17 3.87; H9 0.25 -0.38 4.60; O10 -0.22 2.32 1.43; Pt(s) 1.60 0.13 -0.06; Pt(s) -0.84 -1.61 0.01; Pt(s) -1.20 1.24 -0.01; Pt(s) 1.77 -2.63 0.22; Pt(s) 1.21 2.90 0.09"}}, "run_times": ["a search for a fragment's poses with the learned potential PET-MAD (86 atoms): 884 s on 16 vCPUs (Intel Xeon).", "a search for a step's saddles with the learned potential PET-MAD (86 atoms): 467 s on 16 vCPUs (Intel Xeon).", "rev-vdW-DF2 search for a saddle and its ends in our DFT code, with the learned potential PET-MAD choosing the steps (86 atoms): 852 s on 16 vCPUs (AMD EPYC).", "rev-vdW-DF2 relaxation of a slab in our DFT code (76 atoms): 85 s on 16 vCPUs (Intel Xeon).", "rev-vdW-DF2 single point on a slab in our DFT code, with a search for lower electronic states, 3 runs (76 to 86 atoms): 26 to 773 s each on 16 vCPUs (AMD EPYC, Intel Xeon).", "r²SCAN+rVV10 single point on a slab in our DFT code, with a search for lower electronic states, 2 runs (76 to 86 atoms): 201 to 335 s each on 16 vCPUs (AMD EPYC).", "optB88-vdW single point on a slab in our DFT code, with a search for lower electronic states, 2 runs (76 to 86 atoms): 106 to 181 s each on 16 vCPUs (AMD EPYC, Intel Xeon).", "RPBE single point on a slab in our DFT code, with a search for lower electronic states, 2 runs (76 to 86 atoms): 88 to 148 s each on 16 vCPUs (Intel Xeon).", "searches for saddles and their ends with a learned potential, and not DFT (86 atoms): 22 s on one shared H100.", "rev-vdW-DF2 force constants of an adsorbate by finite differences in our DFT code, 2 runs (86 atoms): 700 to 813 s each on 16 vCPUs (AMD EPYC)."]}